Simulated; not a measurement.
{"formula": "Sc2VIr5B2", "space_group": "P4/mbm", "property": "orbital make-up of the electronic states", "method": {"name": "r²SCAN, with Löwdin's projections of the states", "program": "our DFT code", "known_error": "In our tests on 61 crystals, our DFT code and VASP agreed within 0.05 eV on a centre and 1 point on a share nine times in ten, but another choice of orbitals often changes a share by 10 to 60% of itself, and typically moves a centre by 0.1 eV, or by 0.3 for an early metal's d and 0.7 for a metal's p."}, "notes": ["Our DFT code projects the states on free atoms' orbitals, made orthogonal by Löwdin's method, and our own script averages over energy, so counts and shares are approximate.", "A shell's centre is the mean energy of the middle 80% of its filled states, over all its element's atoms, and its marks are the means around their 10% and 90% points. Its count includes its share of the bonds, so a formally empty shell has one too.", "Energies are from the Fermi level, and states are counted down to −12 eV, or −17 for Sc 3d, V 3d and B 2p. A shell may have gaps between its marks, so its centre is a mean and needn't be a level. Weight in a distant band can pull a mark far out, and the centre too.", "Densities of states are of both spins, and are converged to about 5%, except beside narrow peaks and in dips. Those at the Fermi level are averaged over about 0.1 eV, so beside a steep edge they take in its tail.", "The rest of the states lies in shells that aren't named, such as most elements' outer s, or in no orbital, as between the atoms. Most metals' empty p shells aren't projected on, so their neighbours' counts and shares take in part of that weight.", "The d shell of Sc is wide enough to take in part of the neighbours' states, so its weight in the filled states and at the Fermi level can be too high.", "These states are calculated without spin–orbit coupling, which would split Ir 5d.", "The remaining notes are on the crystal's structure and ground state.", "r²SCAN can give a metal moments that are too large, or that the real one lacks, and can choose the wrong order."], "values": {"filled_shells": {"Sc 3d": {"electrons_per_atom": 1.8, "centre_eV": -3.4, "lower_mark_eV": -6.7, "upper_mark_eV": -1.2}, "V 3d": {"electrons_per_atom": 3.8, "centre_eV": -2.63, "lower_mark_eV": -5.1, "upper_mark_eV": -0.4}, "Ir 5d": {"electrons_per_atom": 7.9, "centre_eV": -3.97, "lower_mark_eV": -6.7, "upper_mark_eV": -1.9}, "B 2p": {"electrons_per_atom": 2.6, "centre_eV": -5.63, "lower_mark_eV": -8.0, "upper_mark_eV": -1.9}}, "states_at_the_fermi_level_per_eV_per_atom": 0.24, "mean_states_per_eV_per_atom_in_ranges_from_the_fermi_level": {"−1.5 to 0 eV": 0.33, "−0.3 to 0 eV": 0.28, "0 to 0.3 eV": 0.28, "0 to 1.5 eV": 0.81}, "shares_at_the_fermi_level_percent": {"Ir 5d": 49, "V 3d": 32, "B 2p": 5, "Sc 3d": 5, "the rest": 9}, "states_at_the_fermi_level_per_eV_per_atom_of_its_element": {"Sc 3d": 0.056, "V 3d": 0.76, "Ir 5d": 0.23, "B 2p": 0.058}}, "structure": {"cell": {"a": 9.37, "c": 3.065}, "sites": [["Sc", "4g", 0.1765, 0.6765, 0], ["V", "2a", 0, 0, 0], ["Ir", "2c", 0, 0.5, 0.5], ["Ir", "8j", 0.0706, 0.2184, 0.5], ["B", "4g", 0.3775, 0.8775, 0]], "relaxed_in": "r²SCAN", "starting_structure": "a measured one from the Crystallography Open Database"}, "ground_state": {"method": "r²SCAN", "program": "our DFT code", "energy_above_hull_meV_per_atom": 19, "magnetic_order": "antiferromagnetic"}, "notes_on_the_results": {"notes": ["Within 1.5 eV of the Fermi level the density of states, per eV and atom and averaged over about 0.1 eV, is highest (1.06) at the upper end of that range. Within 1.5 eV of the Fermi level it is lowest (0.18) at −0.85 eV."]}, "run_times": {"this_property": ["Our DFT code, r²SCAN single point with density of states (20 atoms, 192 k-points, 1,029-point k-mesh for the density of states, spin-polarised): 97 s on 16 vCPUs (AMD EPYC)."]}}